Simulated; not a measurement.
{"formula": "TlCu2SnCl8", "space_group": "P-1", "property": "altermagnetism and spin splitting", "method": {"name": "r²SCAN+U+rVV10 (U = 3 eV on Cu)", "program": "dft", "known_error": "Its classing of a given order agreed with a second analysis for all 137 antiferromagnets in our tests, so it is as sure as the calculated order and structure."}, "notes": ["These values belong to the calculated collinear order, which may well not be the real one, and another order would have others.", "The values leave out spin–orbit coupling.", "The remaining notes are on the crystal's structure and ground state.", "In our tests on five chlorides and bromides, the gap in r²SCAN with a U was up to 1.5 eV too narrow.", "r²SCAN+U+rVV10 can choose the wrong magnetic order, or give one to a crystal that really has none.", "Where Cu is beyond divalent, the gap and the moments can be false: r²SCAN with a U gave both to LaCuO₃, whose films are paramagnetic metals (Wang et al., arXiv:2504.07369, 2025)."], "values": {"is_altermagnet": false, "largest_spin_moment_within_a_sphere_μB": 0.31}, "structure": {"cell": {"a": 6.068, "b": 6.444, "c": 8.266, "alpha": 73.58, "beta": 80.11, "gamma": 84.67}, "sites": [["Tl", "1a", 0, 0, 0], ["Cu", "2i", 0.4778, 0.5235, 0.8164], ["Sn", "1g", 0, 0.5, 0.5], ["Cl", "2i", 0.0855, 0.5228, 0.7805], ["Cl", "2i", 0.1659, 0.8388, 0.3595], ["Cl", "2i", 0.3619, 0.2998, 0.4499], ["Cl", "2i", 0.5123, 0.7685, 0.9635]], "relaxed_in": "r²SCAN+U+rVV10 (U = 3 eV on Cu)", "starting_structure": "a calculated one from the Alexandria database"}, "ground_state": {"method": "r²SCAN+U+rVV10", "program": "dft", "energy_above_hull_meV_per_atom": 47, "magnetic_order": "antiferromagnetic"}, "notes_on_the_results": {"notes": ["In the calculated order, spins are parallel out to 6.06 Å, and opposed in all of the Cu–Cu pairs at 6.44 Å and in all at 6.57 Å. The real crystal's pattern can be another.", "It isn't an altermagnet, since a translation takes one spin's atoms to the other's, which makes the two spins' bands the same at every k-point. None of the orders that were searched is one."]}}